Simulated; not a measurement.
{"formula": "FeF3", "space_group": "P6/mmm", "property": "relaxed structure and formation energy", "method": {"name": "r²SCAN+U (U = 2.5 eV on Fe)", "program": "dft", "known_error": "On oxides and halides with a U in our tests, it missed measured formation enthalpies by 0.03 eV per atom and volumes by 1% on average. Its competing phases and elements may have used any of our builds. Put on one zero, their energies agreed within 0.13 meV per atom in nine of ten, but about one magnetic run in fifty ended in another state."}, "notes": ["A learned potential took the relaxation's first steps, and DFT finished it. No distortion of lower symmetry was looked for, except any that an order of spins or orbitals brings, so the crystal may be unstable against one.", "The hull is built from a list of measured and predicted phases of these elements, in the same method. Most of those were relaxed by a learned potential and then loosely by DFT, which in a few left the potential's cell as it was.", "The energies of the metals with a U, and of O₂, F₂ and Cl₂, each have a shift that is fitted to measured formation enthalpies.", "In our tests on fluorides of Cr and Co, the method favoured the metal's higher valence by about 0.2 eV per metal atom, which bears on the energy above the hull.", "A label such as F1 counts that element's sites, in the structure's order.", "The formation energy is relative to Fe's fitted energy and F₂'s fitted energy.", "Its gap is called direct or indirect in the zone of the magnetic cell, which is twice as large as the crystal's primitive cell and folds its bands.", "In our tests on five chlorides and bromides, the gap in r²SCAN with a U was up to 1.5 eV too narrow. We have tested no fluoride, whose gap may be several eV too narrow.", "r²SCAN+U can choose the wrong magnetic order, or give one to a crystal that really has none."], "caution": "Some of these results are doubtful; see the notes after them.", "structure": {"cell": {"a": 7.472, "c": 3.858}, "sites": [["Fe", "3f", 0.5, 0, 0], ["F", "3g", 0.5, 0, 0.5], ["F", "6l", 0.2117, 0.4234, 0]], "relaxed_in": "r²SCAN+U (U = 2.5 eV on Fe)", "before_relaxation": {"source": "a calculated one from the Open Quantum Materials Database", "space_group": "P6/mmm", "cell": {"a": 7.317, "c": 3.806}, "sites": [["Fe", "3f", 0.5, 0, 0], ["F", "3g", 0.5, 0, 0.5], ["F", "6l", 0.2056, 0.4112, 0]]}}, "values": {"formation_energy_eV_per_atom": -2.619, "energy_above_hull_meV_per_atom": 19, "band_gap_eV": 3.76, "gap_is_direct": false, "least_direct_gap_eV": 3.78, "density_g_per_cm3": 3.01, "volume_Å3_per_atom": 15.55, "magnetic_order": "antiferromagnetic", "kind_of_order_is_decided_in_this_method": true, "net_moment_μB_per_formula_unit": 0.0, "dimensions_of_bonding": 3, "is_polar": false, "nearest_neighbours_Å": {"Fe–F": 1.93}, "neighbours": {"Fe": "6 F at 1.93 Å [FeF₆ octahedron]", "F1": "2 Fe at 1.93 Å (180° apart)", "F2": "2 Fe at 1.93 Å (150° apart)"}, "shortest_distances_of_other_pairs_Å": {"Fe–Fe": 3.74}, "lowest_mixture_of_other_formulas": [{"formula": "Fe2F7", "space_group": "P2_1", "share_of_atoms": 0.75, "formation_energy_eV_per_atom": -2.305, "structure_is_by_analogy": true}, {"formula": "FeF2", "space_group": "P4_2/mnm", "share_of_atoms": 0.25, "formation_energy_eV_per_atom": -2.537, "structure_is_from": "the Materials Project"}], "energy_above_that_mixture_meV_per_atom": -256}, "measured": ["Measured on FeF3 (R-3c): density 3.52 g/cm³ (293 K).", "Measured on FeF3 (R-3c): density 3.5 g/cm³.", "Measured on FeF3 (trigonal, R-3c): formation enthalpy -1042 kJ/mol, or -2.7 eV/atom.", "Measured on FeF3 (D0_12, R-3c): formation enthalpy -1041.8 kJ/mol (298 K).", "Measured on FeF3 (R-3c): formation enthalpy -1042 kJ/mol (298 K).", "Measured on FeF3 (R-3c): volume 12.98 Å³/atom (diffraction)."], "notes_on_the_results": {"notes": ["Through its 6 F, Fe shares corners with 6 Fe (Fe–F–Fe 150 to 180°).", "The crystal lies 19 meV per atom above another structure of this formula, a measured one (COD 1000476) in space group R-3c. That structure has a formation energy of −2.638 eV per atom and 12.6 Å³ per atom, and is listed with 8 atoms in its primitive cell. On its own mesh of k-points, that structure's gap is 4.1 eV in r²SCAN+U (a full calculation may find another magnetic order, and a gap that differs by about 1 eV).", "A non-collinear magnetic order, of which none was calculated, is likely to be lower.", "Occupations of the d shells' natural orbitals, out of 1 for each spin, with U = 2.5 eV on Fe: Fe, majority 0.99 × 5 and minority 0.20, 0.19, 0.08 × 3."]}, "run_times": {"relaxation_and_ground_state": ["The learned potential PET-OMat, first guess at the structure, which DFT may not use (12 atoms): 9 s on 4 vCPUs (Intel Xeon).", "r²SCAN+U single point, 9 runs: from 10 s (12 atoms, 54 k-points, light settings) to 32 s (12 atoms, 250 k-points, spin-polarised) on 4 vCPUs (Intel Xeon), summing to 2.6 min.", "r²SCAN+U single point, 3 runs (24 atoms, spin-polarised): from 13 s (48 k-points, light settings) to 20 s (5×5×5 k-mesh) on 16 vCPUs (Intel Xeon), summing to 51 s.", "r²SCAN+U relaxation (12 atoms, 54 k-points, spin-polarised, 4 steps): 24 s on 4 vCPUs (Intel Xeon).", "r²SCAN+U relaxation (24 atoms, 3×3×3 k-mesh, spin-polarised, 4 steps): 29 s on 16 vCPUs (Intel Xeon).", "r²SCAN+U single point with band energies, 2 runs (24 atoms, 5×5×5 k-mesh, spin-polarised): 42 s (bands at 27 k-points) and 69 s (bands at 47 k-points) on 16 vCPUs (Intel Xeon).", "Together these used 64 vCPU-minutes."]}}